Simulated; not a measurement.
{"formula": "LiTl2AgSe2", "space_group": "Ibam", "property": "Bader charges", "method": {"name": "r²SCAN+rVV10, with Bader's analysis of the density", "program": "our DFT code", "known_error": "In our tests on over 100 crystals, our DFT code's and VASP's mean charges of an element differed by 0.01 e in the median, and by about 0.3 e at most, in perchlorates, where our DFT code's match a calculation with all the electrons."}, "notes": ["A Bader charge is not an oxidation state: in a salt it's usually smaller, and in an alloy it also counts how the atoms share the space.", "Our own script averages the atoms' charges, and gives any maximum of the density on a bond between two like atoms of a non-metal or metalloid to those atoms.", "The values leave out spin–orbit coupling.", "The remaining notes are on the crystal's structure and ground state.", "r²SCAN+rVV10 puts Cu's and Ag's filled d levels too high, so such a compound's gap is typically 0.6 to 1.1 eV too narrow, and can close.", "With spin–orbit coupling a gap in r²SCAN+rVV10 is usually too narrow, so it needn't be nearer the real one than the gap without."], "values": {"mean_charges_e": {"Li": 0.87, "Tl": 0.5, "Ag": 0.2, "Se": -1.04}, "mean_basin_volumes_Å3": {"Li": 3.6, "Tl": 30.2, "Ag": 19.6, "Se": 31.0}}, "structure": {"cell": {"a": 6.045, "b": 16.041, "c": 6.005}, "sites": [["Li", "4a", 0, 0, 0.25], ["Tl", "8j", 0.2314, 0.3252, 0], ["Ag", "4b", 0.5, 0, 0.25], ["Se", "8j", 0.2268, 0.0994, 0]], "relaxed_in": "r²SCAN+rVV10", "starting_structure": "a calculated one from the Alexandria database"}, "ground_state": {"method": "r²SCAN+rVV10", "program": "our DFT code", "energy_above_hull_meV_per_atom": 15, "magnetic_order": "none"}, "run_times": {"this_property": ["Our DFT code, r²SCAN+rVV10 single point with Bader charges (12 atoms, 144 k-points): 44 s on 4 vCPUs (Intel Xeon)."]}}